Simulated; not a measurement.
{"title": "Co-reactant's ligand exchange, on hydroxylated bixbyite In₂O₃(111), with 3.4 bridging OH per nm²: first SnI₄ binds at O–H and loses I as HI; and in this step H₂O replaces the grafted group's I with OH, releasing HI", "sort": "co-reactant's ligand exchange", "process": "Steps of this sort occur in a co-reactant's half-cycle of atomic layer deposition. These molecules and this surface are one of many combinations that were calculated for comparison, and need not be a working process.", "equation": "O–SnI₃* + H₂O → O–SnI₂(OH)* + HI", "notation": "A star marks what is bound to the surface. The atoms before a grafted atom count the surface's hydrogens that its ligands have taken, and it may be bonded to more.", "surface": "hydroxylated bixbyite In₂O₃(111), with 3.4 bridging OH per nm², carrying the product of O–H* + SnI₄ → O–SnI₃* + HI. Its Sn atom is bonded to one O and one OH of the face's own", "molecules": ["SnI₄, tin tetraiodide", "H₂O, water", "HI, hydrogen iodide"], "series": [{"series": "on several surfaces: first SnI₄ binds at X–H and loses I as HI; and in this step H₂O replaces the grafted group's I with OH, releasing HI", "what_changes": "the surface", "here": "hydroxylated bixbyite In₂O₃(111), with 3.4 bridging OH per nm²"}, {"series": "on hydroxylated bixbyite In₂O₃(111), with 3.4 bridging OH per nm²: first SnL₄ binds at O–H and loses L as HL; and in this step H₂O replaces the grafted group's L with OH, releasing HL", "what_changes": "the ligand L", "here": "I"}], "method": {"slab": "The slab was cut from the bulk crystal, with 3 trilayers, of which the lowest is held. Water was split on it, at places that were sought with the learned potential PET-MAD and ranked in r²SCAN+rVV10. Its back has the same ending, which is held too. The cell has r²SCAN+rVV10's own lattice constants. For this record DFT relaxed all but the 49 held atoms of the slab's 141 (In₄₈SnH₁₁O₇₈I₃), in a periodic cell of 14.32 by 14.32 Å at 120° (1.78 nm²) that is 27.5 Å high.", "dft": "Plane-wave PAW DFT in our DFT code, with a cutoff of 540 eV (around which the plane waves fade out), the Γ point alone, Gaussian smearing of 0.01 eV and a dipole correction. Each gas is one molecule in a box, at the same cutoff. Structures were converged on r²SCAN+rVV10's own forces, to 0.03 eV/Å unless a doubt says otherwise, by our optimiser, in which a learned potential only chooses the next point. Each energy is then a single point with a search for lower electronic states, magnetic ones included. The values in HSE06-D3(BJ), rev-vdW-DF2, RPBE and ωB97M-V are such single points on r²SCAN+rVV10's structures, and not those methods' own minima or saddles. RPBE has no dispersion term, so can put a state that dispersion binds, as it does a large adsorbed molecule, far too high.", "search": "Paths were searched with the potential PET-MAD (PET-MAD-S 1.6, learned from r²SCAN without spin), with D3(BJ) added. From 8 choices of reacting atoms it relaxed 216 poses with the bonds half made, tried to climb from 37 of them to saddles, and drove the bonds from 20 other starts, and found 10 paths, repeats included. The choices were of these sorts: at the grafted Sn, with the molecule's hydrogen going straight to the I; at the grafted Sn, with the molecule's proton passed on by an OH bonded to three In; at the grafted Sn, with the molecule's proton passed on by an OH bonded to one In and one Sn; at the grafted Sn, with the molecule's proton passed on by an OH bonded to two In. A second learned potential made 158 further searches for saddles and relaxed 200 poses of the adsorbed gas. The path that is given began as the second potential's proposal. 5 of the lowest paths were then tried in DFT. The record gives one that runs downhill from the gas if there is one, and otherwise the lowest, preferring those without side reactions. Each saddle has a negative curvature in DFT, and was followed down on both sides. A lower path, or another reaction altogether, may exist. Any barrier between the gas and the path's start wasn't searched for in DFT.", "zero_point_terms": "They are harmonic, from the vibrations of 10 atoms at and around the reacting bonds, with all the others held. Each is for r²SCAN+rVV10's own states, and needn't suit a method whose value is between others.", "warnings": "The optimiser's points go through the program's interface for dynamics, which can warn of a trajectory's energy whenever the search jumps to an unrelated structure. A real change of electronic state at a given structure shows against its single point, and is then listed as a doubt."}, "known_errors": ["This sort of step missed our check against measurements. Against 4 measured apparent activation energies, of silanes with silica's OH and of water with Al–CH₃, with zero-point terms added, r²SCAN+rVV10 was off by 0.27 eV on average (31% of their mean size), and too low in 2. On the same structures the error was 0.26 eV (30%) in HSE06-D3(BJ), 0.28 eV (33%) in rev-vdW-DF2, 0.48 eV (56%) in RPBE. Of 5 differences over 0.3 eV between those cases, r²SCAN+rVV10 had the right sign in 3, and was off by 0.45 eV (55%) on average. One reference was measured in supercritical CO₂, and one is our slope through two measured rates. No barrier of a metal precursor, or on a nitride, was checked. As a rough test of energies, one molecule's ligand exchanges in r²SCAN+rVV10 released this share of a whole cycle's measured heat, which includes the film's condensation: 72% for Al₂O₃.", "In 97 random steps of this kind, searched with one potential, a second search with twice the tries found a path more than 0.1 eV lower, or one with no barrier, in 16, where barriers averaged 0.9 eV. Three slower ones hadn't ended, and neither search can find a mechanism that wasn't among its routes.", "On our structures, mostly of non-metals, VASP's single points repeated 133 of r²SCAN+rVV10's barriers to 0.008 eV on average (1% of their mean size), and 159 reaction energies to 0.012 eV (1%). A finer k-mesh moved such values by under 0.01 eV on average (under 1%), and by 0.17 eV at most.", "Energies are electronic ones, extrapolated to no smearing, with no zero-point, thermal or entropy terms and no spin–orbit coupling. They hold for this slab and coverage, and the slab's size wasn't varied for this case."], "doubts": ["Some of these results are doubtful; see the notes after them."], "reacting_bonds": {"site_and_mechanism": "at the grafted Sn, with the molecule's hydrogen going straight to the I", "bonds_to_form": ["H143–I139", "Sn138–O142"], "bonds_to_break": ["O142–H143"], "bonds_free_to_break_or_stay": ["Sn138–I139"]}, "outcome": "One saddle was found on the path. The path's largest rise is from the adsorbed complex to the products apart.", "values": [{"quantity": "barrier", "definition": "The energy of the saddle less that of the adsorbed complex. The path itself starts 0.60 eV above the latter, and no barrier between those two was calculated.", "eV": {"r²SCAN+rVV10": 1.59, "HSE06-D3(BJ)": 1.63, "rev-vdW-DF2": 1.49, "RPBE": 1.38, "ωB97M-V": 1.55}, "agreement": "The slab's 4 methods with dispersion span 0.14 eV, or 9% of r²SCAN+rVV10's value.", "zero_point_term_to_add_eV": {"r²SCAN+rVV10": -0.16}}, {"quantity": "saddle's energy from the gas", "definition": "The energy of the saddle less that of the reactants apart. It's negative where the saddle lies below the gas's level.", "eV": {"r²SCAN+rVV10": 0.48, "HSE06-D3(BJ)": 0.61, "rev-vdW-DF2": 0.56, "RPBE": 0.95, "ωB97M-V": 0.49}, "agreement": "The slab's 4 methods with dispersion agree on the sign, and span 0.13 eV, or 27% of r²SCAN+rVV10's value. RPBE, without dispersion, has the same sign as r²SCAN+rVV10.", "zero_point_term_to_add_eV": {"r²SCAN+rVV10": -0.05}}, {"quantity": "reverse barrier", "definition": "The energy of the saddle less that of the path's end.", "eV": {"r²SCAN+rVV10": 0.21, "HSE06-D3(BJ)": 0.2, "rev-vdW-DF2": 0.21, "RPBE": 0.19, "ωB97M-V": 0.19}, "agreement": "The slab's 4 methods with dispersion span 0.02 eV, or 10% of r²SCAN+rVV10's value.", "zero_point_term_to_add_eV": {"r²SCAN+rVV10": -0.02}}, {"quantity": "largest rise", "definition": "Each method's own largest rise from one state to a later one, between the reactants and the products, among the states that it calculated. In r²SCAN+rVV10 it's from the adsorbed complex to the products apart.", "eV": {"r²SCAN+rVV10": 1.86, "HSE06-D3(BJ)": 1.99, "rev-vdW-DF2": 1.68, "RPBE": 1.38, "ωB97M-V": 1.84}, "agreement": "The slab's 4 methods with dispersion span 0.31 eV, or 17% of r²SCAN+rVV10's value.", "zero_point_term_to_add_eV": {"r²SCAN+rVV10": -0.18}}, {"quantity": "adsorption energy", "definition": "The energy of the adsorbed complex less that of the reactants apart. It's negative where the gas binds, before it reacts. Only places near the reacting sites were searched.", "eV": {"r²SCAN+rVV10": -1.11, "HSE06-D3(BJ)": -1.02, "rev-vdW-DF2": -0.93, "RPBE": -0.43, "ωB97M-V": -1.06}, "agreement": "The slab's 4 methods with dispersion agree on the sign, and span 0.18 eV, or 16% of r²SCAN+rVV10's value. RPBE, without dispersion, has the same sign as r²SCAN+rVV10.", "zero_point_term_to_add_eV": {"r²SCAN+rVV10": 0.12}}, {"quantity": "reaction energy", "definition": "The energy of the products apart less that of the reactants apart. It's negative where the step releases energy. The surface after was relaxed from this path's end, and may not be in its lowest form.", "eV": {"r²SCAN+rVV10": 0.75, "HSE06-D3(BJ)": 0.97, "rev-vdW-DF2": 0.75, "RPBE": 0.7, "ωB97M-V": 0.78}, "agreement": "The slab's 4 methods with dispersion agree on the sign, and span 0.22 eV, or 29% of r²SCAN+rVV10's value. RPBE, without dispersion, has the same sign as r²SCAN+rVV10.", "zero_point_term_to_add_eV": {"r²SCAN+rVV10": -0.06}}, {"quantity": "reaction energy before anything leaves", "definition": "The energy of the path's end less that of the reactants apart.", "eV": {"r²SCAN+rVV10": 0.27, "HSE06-D3(BJ)": 0.41, "rev-vdW-DF2": 0.35, "RPBE": 0.77, "ωB97M-V": 0.3}, "agreement": "The slab's 4 methods with dispersion agree on the sign, and span 0.14 eV, or 52% of r²SCAN+rVV10's value. RPBE, without dispersion, has the same sign as r²SCAN+rVV10.", "zero_point_term_to_add_eV": {"r²SCAN+rVV10": -0.02}}, {"quantity": "desorption energy of what leaves", "definition": "The energy of the products apart less that of the path's end. It includes the surface's relaxation afterwards, and no barrier to it was searched for.", "eV": {"r²SCAN+rVV10": 0.48, "HSE06-D3(BJ)": 0.56, "rev-vdW-DF2": 0.4, "RPBE": -0.07, "ωB97M-V": 0.48}, "agreement": "The slab's 4 methods with dispersion agree on the sign, and span 0.16 eV, or 33% of r²SCAN+rVV10's value. RPBE, without dispersion, has the opposite sign to r²SCAN+rVV10.", "zero_point_term_to_add_eV": {"r²SCAN+rVV10": -0.04}}], "rate_constants": {"about": "log₁₀ of rates in s⁻¹ over one saddle at one site, by harmonic transition-state theory. Each takes its method's energies, and r²SCAN+rVV10's quantum vibrations of the atoms that the zero-point terms cover, with those under 50 cm⁻¹ raised to that. The spread is that of the methods with dispersion. It isn't the whole error, since tunnelling, other paths, anharmonic motion and the other atoms' entropy are left out. None is given where a barrier is too low for the theory, or from a molecule that the method binds by under 3kT. They haven't been checked against measurements, and aren't rates of growth or etching.", "tables": [{"of": "From the gas over the saddle. It's for a free site and an ideal gas at 1 Torr, and holds while adsorbed molecules mostly desorb again. None is given where they would mostly fill the site. The products lie above this saddle, so the whole step can be far slower.", "rates": [{"celsius": 200, "log10_per_second": {"r²SCAN+rVV10": null, "HSE06-D3(BJ)": -3.3, "rev-vdW-DF2": -2.8, "RPBE": -7.0, "ωB97M-V": -2.1}}, {"celsius": 300, "log10_per_second": {"r²SCAN+rVV10": -1.1, "HSE06-D3(BJ)": -2.3, "rev-vdW-DF2": -1.9, "RPBE": -5.3, "ωB97M-V": -1.2}, "spread_in_decades": 1.2}, {"celsius": 400, "log10_per_second": {"r²SCAN+rVV10": -0.5, "HSE06-D3(BJ)": -1.5, "rev-vdW-DF2": -1.2, "RPBE": -4.1, "ωB97M-V": -0.6}, "spread_in_decades": 1.0}]}, {"of": "From the adsorbed complex over the saddle. The molecule can desorb instead, so this doesn't rank gases by how readily they react. The products lie above this saddle, so the whole step can be far slower.", "rates": [{"celsius": 100, "log10_per_second": {"r²SCAN+rVV10": -6.3, "HSE06-D3(BJ)": -6.9, "rev-vdW-DF2": -5.1, "RPBE": -3.6, "ωB97M-V": -5.8}, "spread_in_decades": 1.8}, {"celsius": 200, "log10_per_second": {"r²SCAN+rVV10": -2.2, "HSE06-D3(BJ)": -2.6, "rev-vdW-DF2": -1.2, "RPBE": 0.0, "ωB97M-V": -1.7}, "spread_in_decades": 1.4}, {"celsius": 300, "log10_per_second": {"r²SCAN+rVV10": 0.6, "HSE06-D3(BJ)": 0.2, "rev-vdW-DF2": 1.4, "RPBE": 2.3, "ωB97M-V": 0.9}, "spread_in_decades": 1.2}, {"celsius": 400, "log10_per_second": {"r²SCAN+rVV10": 2.5, "HSE06-D3(BJ)": 2.2, "rev-vdW-DF2": 3.2, "RPBE": 4.0, "ωB97M-V": 2.8}, "spread_in_decades": 1.0}]}, {"of": "Backwards from the path's end over the saddle. The molecule can desorb instead, so this doesn't rank gases by how readily they react.", "rates": [{"celsius": 100, "log10_per_second": {"r²SCAN+rVV10": 10.1, "HSE06-D3(BJ)": 10.3, "rev-vdW-DF2": 10.0, "RPBE": null, "ωB97M-V": 10.3}, "spread_in_decades": 0.3}, {"celsius": 200, "log10_per_second": {"r²SCAN+rVV10": 10.7, "HSE06-D3(BJ)": 10.8, "rev-vdW-DF2": 10.6, "RPBE": null, "ωB97M-V": 10.8}, "spread_in_decades": 0.2}, {"celsius": 300, "log10_per_second": {"r²SCAN+rVV10": 11.1, "HSE06-D3(BJ)": 11.1, "rev-vdW-DF2": 11.0, "RPBE": null, "ωB97M-V": 11.2}, "spread_in_decades": 0.2}, {"celsius": 400, "log10_per_second": {"r²SCAN+rVV10": 11.3, "HSE06-D3(BJ)": 11.4, "rev-vdW-DF2": 11.3, "RPBE": null, "ωB97M-V": 11.4}, "spread_in_decades": 0.1}]}]}, "notes": ["A separate search over sites and conformers found no product of this equation alone that lies more than 0.05 eV below this path's."], "states": {"about": "All of these are r²SCAN+rVV10's, unless a key names another method. An atom's number is its place in the cell, and a bonded neighbour is any atom within about 1.3 times the sum of the covalent radii, which at a saddle can be a mere contact. Energies count from the surface before the step, with any arriving gas far away. An imaginary wavenumber is from DFT's curvature along a direction that the optimiser's model gave, so its size is a lower limit. Stiff vibrations are the harmonic ones above 1300 cm⁻¹, of the atoms around the reacting bonds alone. A slab's gap and edges are those of the whole thin slab at its k-points, surface states and underside included, so they aren't the material's own. Where a molecule has no bound empty level, its LUMO is a state of its box. The dipole is the whole cell's, and is positive where its positive end is on top.", "in_order": [{"state": "the surface before the step", "is": "a minimum", "lengths_Å": {"Sn138–I139": 2.75}, "stiff_vibrations_per_cm": [3741], "bonded_neighbours_Å": {"Sn138": "O128 2.00, O130 2.14, I141 2.70, I139 2.75, I140 2.82", "I139": "Sn138 2.75"}, "bader_charges_e": {"Sn138": 1.78, "I139": -0.41}, "gap_eV": {"r²SCAN+rVV10": 1.6, "HSE06-D3(BJ)": 2.36}, "band_edges_from_the_vacuum_eV": {"r²SCAN+rVV10": {"highest_filled": -6.52, "lowest_empty": -4.92}, "HSE06-D3(BJ)": {"highest_filled": -7.01, "lowest_empty": -4.65}}, "dipole_e_Å": -0.91}, {"state": "the arriving gas", "is": "a molecule of H₂O", "lengths_Å": {"O142–H143": 0.96}, "stiff_vibrations_per_cm": [1642, 3811, 3913], "bonded_neighbours_Å": {"O142": "H143 0.96, H144 0.96", "H143": "O142 0.96"}, "bader_charges_e": {"O142": -1.13, "H143": 0.57}, "homo_lumo_gap_eV": {"r²SCAN+rVV10": 7.22, "HSE06-D3(BJ)": 7.97}}, {"state": "the adsorbed complex", "is": "a minimum off the path, the lowest that was found with the gas whole, which may lie at another site", "energy_eV": -1.11, "lengths_Å": {"O142–H143": 0.99, "O142–In109": 2.27, "H143–O130": 1.68}, "stiff_vibrations_per_cm": [1663, 3174, 3595, 3813], "bonded_neighbours_Å": {"In109": "O118 2.11, O95 2.15, O84 2.18, O122 2.20, O142 2.27, O99 2.29", "O130": "H137 0.98, Sn138 2.17, In115 2.25", "O142": "H144 0.96, H143 0.99, In109 2.27", "H143": "O142 0.99"}, "bader_charges_e": {"In109": 1.97, "O130": -1.27, "O142": -1.22, "H143": 0.65, "sum over the atoms from the gas": 0.03}, "gap_eV": {"r²SCAN+rVV10": 1.7, "HSE06-D3(BJ)": 2.54}, "dipole_e_Å": -0.65, "other_bonds_since_the_reactants": "In109–O142 formed"}, {"state": "the path's start", "is": "a minimum", "energy_eV": -0.51, "lengths_Å": {"H143–I139": 3.86, "Sn138–O142": 2.37, "O142–H143": 0.97, "Sn138–I139": 2.78}, "other_bonds_since_the_reactants": "In104–I141 formed"}, {"state": "the saddle", "is": "a saddle", "energy_eV": 0.48, "lengths_Å": {"H143–I139": 1.63, "Sn138–O142": 2.01, "O142–H143": 2.2, "Sn138–I139": 5.07}, "angles_deg": {"O142–H143–I139": 166, "Sn138–I139–H143": 24, "H143–O142–Sn138": 119, "I139–Sn138–O142": 42}, "imaginary_wavenumber_per_cm": 24, "stiff_vibrations_per_cm": [2149, 3717, 3795], "bonded_neighbours_Å": {"Sn138": "O128 1.99, O142 2.01, O130 2.11, I141 2.72, I140 2.80", "I139": "H143 1.63", "O142": "H144 0.96, Sn138 2.01", "H143": "I139 1.63"}, "bader_charges_e": {"Sn138": 2.03, "I139": 0.03, "O142": -1.2, "H143": -0.01}, "gap_eV": {"r²SCAN+rVV10": 1.63, "HSE06-D3(BJ)": 2.43}, "dipole_e_Å": -0.71}, {"state": "the path's end", "is": "a minimum", "energy_eV": 0.27, "lengths_Å": {"H143–I139": 1.63, "Sn138–O142": 2.0, "O142–H143": 4.1, "Sn138–I139": 5.58}, "stiff_vibrations_per_cm": [2212, 3684, 3778], "bonded_neighbours_Å": {"Sn138": "O128 1.99, O142 2.00, O130 2.10, I141 2.71, I140 2.82", "I139": "H143 1.63", "O142": "H144 0.97, Sn138 2.00", "H143": "I139 1.63"}, "bader_charges_e": {"Sn138": 2.04, "I139": 0.09, "O142": -1.21, "H143": -0.1}, "gap_eV": {"r²SCAN+rVV10": 1.67, "HSE06-D3(BJ)": 2.44}, "dipole_e_Å": -0.79}, {"state": "the surface after the step", "is": "a minimum", "lengths_Å": {"Sn138–O142": 2.0}, "stiff_vibrations_per_cm": [3683, 3785], "bonded_neighbours_Å": {"Sn138": "O128 1.99, O142 2.00, O130 2.10, I141 2.71, I140 2.82", "O142": "H144 0.96, Sn138 2.00"}, "bader_charges_e": {"Sn138": 2.04, "O142": -1.21}, "gap_eV": {"r²SCAN+rVV10": 1.69, "HSE06-D3(BJ)": 2.54}, "band_edges_from_the_vacuum_eV": {"r²SCAN+rVV10": {"highest_filled": -6.47, "lowest_empty": -4.78}, "HSE06-D3(BJ)": {"highest_filled": -7.05, "lowest_empty": -4.51}}, "dipole_e_Å": -0.78}, {"state": "the leaving gas", "is": "a molecule of HI", "lengths_Å": {"H143–I139": 1.61}, "stiff_vibrations_per_cm": [2320], "bonded_neighbours_Å": {"I139": "H143 1.61", "H143": "I139 1.61"}, "bader_charges_e": {"I139": 0.06, "H143": -0.06}, "homo_lumo_gap_eV": {"r²SCAN+rVV10": 5.62, "HSE06-D3(BJ)": 6.19}}]}, "structures": {"about": "Positions in Å of the reacting groups and the atoms that hold them, with the vacuum along +z. The slab is periodic in its plane, so two bonded atoms may be printed a cell apart. The minima and saddles are r²SCAN+rVV10's.", "the path's start": "O128 5.50 11.32 15.40; O130 3.53 12.78 16.63; Sn138 4.80 11.33 17.28; I139 6.71 12.96 18.48; I140 5.65 8.96 18.33; I141 1.97 10.03 16.87; O142 3.60 11.69 19.30; H143 3.75 10.90 19.84; H144 2.68 11.65 19.02", "the saddle": "O128 5.59 11.34 15.36; O130 3.40 12.44 16.49; Sn138 5.02 11.33 17.26; I139 9.27 13.95 18.13; I140 7.26 10.01 18.30; I141 3.16 9.47 17.97; O142 5.57 13.05 18.14; H143 7.71 13.52 18.35; H144 5.78 12.89 19.07", "the path's end": "O128 5.61 11.33 15.33; O130 3.50 12.54 16.53; Sn138 5.17 11.50 17.26; I139 10.14 13.96 17.83; I140 7.46 10.30 18.38; I141 3.40 9.63 18.11; O142 5.86 13.31 17.77; H143 9.60 13.81 19.36; H144 6.55 13.21 18.44"}, "notes_on_the_results": {"doubts": ["The path's start lies 0.60 eV above the adsorbed complex. No path up to it was converged, so a higher saddle may lie there. Or a much easier way may start from that complex.", "Another proposed path, which might be lower, came to nothing in DFT. It reacted in another way first.", "In the adsorbed complex, from which the barrier counts, the gas is bonded to In109 and not to the reacting site. It binds there by 1.11 eV in r²SCAN+rVV10, so much of that value may be its release, and not the reaction's own barrier."]}, "run_times": ["search for the lowest product with the learned potential PET-MAD and D3(BJ), 2 runs (143 to 144 atoms): 544 to 593 s each on 16 vCPUs (AMD EPYC).", "first guesses at the step's saddles with the learned potential PET-MAD and D3(BJ), 2 runs (143 to 144 atoms): 396 to 792 s each on 16 vCPUs (AMD EPYC).", "relaxations with a learned potential, and not DFT, 3 runs (141 to 144 atoms): 33 to 63 s each on one shared H100.", "checks of the proposed structures with the learned potential PET-MAD and D3(BJ), 3 runs (143 to 144 atoms): 37 to 235 s each on 8 vCPUs (AMD EPYC, Intel Xeon).", "r²SCAN+rVV10 relaxation in our DFT code, with the learned potential PET-MAD choosing the steps, 14 runs (138 to 144 atoms): 49 to 216 s each on 16 vCPUs (AMD EPYC, Intel Xeon).", "r²SCAN+rVV10 single point in our DFT code, with a search for lower electronic states, 17 runs (138 to 144 atoms): 71 to 568 s each on 16 vCPUs (AMD EPYC, AMD EPYC 9755, Intel Xeon, Intel Xeon 6975P-C).", "r²SCAN+rVV10 relaxation of a molecule in our DFT code, with the learned potential PET-MAD choosing the steps, 3 runs (2 to 5 atoms): 12 to 18 s each on 8 vCPUs (AMD EPYC).", "r²SCAN+rVV10 single point of a molecule in our DFT code, with a search for lower electronic states, 3 runs (2 to 5 atoms): 15 to 61 s each on 8 vCPUs (AMD EPYC, AMD EPYC 9755, Intel Xeon).", "search for the step's paths with the learned potential PET-MAD and D3(BJ) (144 atoms): 7,720 s on 16 vCPUs (Intel Xeon).", "searches for saddles and their ends with a learned potential, and not DFT, 3 runs (144 atoms): 29 to 514 s each on one shared H100.", "turning groups about their bonds, with no energies: 3 s on 4 vCPUs (AMD EPYC).", "r²SCAN+rVV10 search for saddles and their ends in our DFT code, with the learned potential PET-MAD choosing the steps (144 atoms): 5,786 s on 16 vCPUs (AMD EPYC).", "rev-vdW-DF2 single point of a molecule in our DFT code, with a search for lower electronic states, 2 runs (2 to 3 atoms): 11 s each on 8 vCPUs (AMD EPYC, AMD EPYC 9755).", "RPBE single point of a molecule in our DFT code, with a search for lower electronic states, 2 runs (2 to 3 atoms): 6 to 9 s each on 8 vCPUs (AMD EPYC, Intel Xeon).", "HSE06-D3(BJ) single point of a molecule in our DFT code, with a search for lower electronic states, 2 runs (2 to 3 atoms): 12 s each on 8 vCPUs (AMD EPYC, AMD EPYC 9755).", "ωB97M-V single point of a molecule in our DFT code, with a search for lower electronic states, 2 runs (2 to 3 atoms): 34 to 65 s each on 8 vCPUs (AMD EPYC, AMD EPYC 9755).", "rev-vdW-DF2 single point in our DFT code, with a search for lower electronic states (141 atoms): 174 s on 16 vCPUs (Intel Xeon).", "RPBE single point in our DFT code, with a search for lower electronic states (141 atoms): 78 s on 16 vCPUs (AMD EPYC).", "HSE06-D3(BJ) single point in our DFT code, with a search for lower electronic states (141 atoms): 21 s on one H100.", "ωB97M-V single point in our DFT code, with a search for lower electronic states (141 atoms): 42 s on one H100.", "rev-vdW-DF2 single points on 4 structures in our DFT code, with a search for lower electronic states (144 atoms): 482 s on 16 vCPUs (Intel Xeon).", "RPBE single points on 4 structures in our DFT code, with a search for lower electronic states (144 atoms): 554 s on 16 vCPUs (Intel Xeon).", "HSE06-D3(BJ) single points on 4 structures in our DFT code, with a search for lower electronic states (144 atoms): 76 s on one H100.", "ωB97M-V single points on 4 structures in our DFT code, with a search for lower electronic states (144 atoms): 156 s on one H100.", "r²SCAN+rVV10 force constants by finite differences in our DFT code, 5 runs (141 to 144 atoms): 667 to 1,552 s each on 16 vCPUs (AMD EPYC, AMD EPYC 9755, Intel Xeon).", "r²SCAN+rVV10 force constants by finite differences in our DFT code, 2 runs (2 to 3 atoms): 31 to 35 s each on 8 vCPUs (AMD EPYC, AMD EPYC 9755)."]}